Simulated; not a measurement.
{"formula": "PdZn11In", "space_group": "C2/m", "property": "optical response and colour of a metal", "method": {"name": "r²SCAN", "program": "dft", "known_error": "In our tests on 21 metals, its reflectance near 633 nm missed the measured one by 4 percentage points in the median, but by 19 to 28 in copper, TiN and AuAl₂, and in an earlier test by 38 in VN."}, "notes": ["The spectrum is that of independent particles, without local fields or spin–orbit coupling. The free electrons' damping isn't calculated, but taken as 0.1 eV. The transitions between bands are smeared by 0.1 eV, and their lifetimes, which would smooth peaks and dips, are left out.", "A reflectance is a flat surface's at normal incidence, and the colour is that of its mirror reflection in daylight. They and ε are means over polarisations. The film is free-standing and has that mean ε, and the sunlight is AM1.5G. The sphere is far smaller than the wavelength, and a value for a range is a mean over photon energy.", "The lowest plasmon is taken as the first energy at which ε₁ rises through zero with an ε₂ under 2, or under 5 if that zero is sharp. The strongest peak of energy loss can lie far higher. Over 8 eV ε₁ often grazes zero, so the plasmon can be many eV wide, and another zero could have counted. Its energy hasn't been tested against measurement."], "values": {"unscreened_plasma_energy_of_free_electrons_eV": 6.84, "least_unscreened_plasma_energy_over_polarisations_eV": 6.58, "polarisation_of_plasmon_and_onset": "none, as they are those of the mean ε", "lowest_plasmon_eV": 11.94, "interband_onset_eV": null, "reflectance_percent": {"450 nm": 80, "550 nm": 80, "633 nm": 79, "650 nm": 79}, "permittivity_at_633_nm": {"ε1": -29, "ε2": 30}, "interband_ε2": {"0.5 eV": 143, "0.75 eV": 94, "1 eV": 64, "1.25 eV": 51, "1.5 eV": 37, "2 eV": 27, "3 eV": 9.5, "5 eV": 3.2}, "plasmonic_quality_−ε1/ε2_at_633_nm": 0.98, "colour_CIELAB": {"L*": 92, "a*": -1, "b*": 0, "C*": 1}, "sunlight_absorbed_by_an_opaque_piece_percent": 19, "daylight_through_a_10_nm_film_percent": 13, "width_of_hyperbolic_range_eV": 0.0, "absorption_of_a_small_sphere_in_water_um2_per_um3": {"400 to 700 nm": 7.3, "700 to 1350 nm": 2.0}, "mean_interband_ε2_from_800_to_2500_nm": 73}, "structure": {"cell": {"a": 5.203, "b": 13.083, "c": 6.369, "beta": 111.66}, "sites": [["Pd", "2a", 0, 0, 0], ["Zn", "2b", 0, 0.5, 0], ["Zn", "4f", 0.25, 0.25, 0.5], ["Zn", "8j", 0.11, 0.3857, 0.7208], ["Zn", "8j", 0.1626, 0.174, 0.8554], ["In", "2c", 0, 0, 0.5]], "relaxed_in": "r²SCAN", "starting_structure": "a calculated one from the Alexandria database"}, "ground_state": {"method": "r²SCAN", "program": "dft", "energy_above_hull_meV_per_atom": 78, "magnetic_order": "none"}, "notes_on_the_results": {"notes": ["The free electrons' plasma energy is 6.84 eV (7.1 at 5° from a, 6.9 along b and 6.6 nearly perpendicular to the ab plane). With the transitions between bands, the lowest plasmon lies at 11.94 eV, where the mean ε₁ rises through zero and ε₂, with the free electrons' part, is 0.89.", "The mean ε₂ of the transitions between bands is already over 1 at 0.3 eV, the lowest energy that is looked at, so no onset is given. A clear window, in which it stays under 1 just above the plasmon, is looked for only where the plasmon lies under 5 eV.", "At 633 nm, depending on the polarisation, the reflectance runs from 76 to 82%, a contrast of 6 points.", "The absorption of a small sphere of it in water has no strong, clear peak between 0.5 and 5 eV, but rises to 109 μm² per μm³ by 5 eV. The sphere's plasmon needs ε₁ near −3.5 and a small ε₂."]}, "run_times": {"this_property": ["r²SCAN single point with independent-particle optics (13 atoms, 375 k-points, 150 bands, k·p interpolation between the k-points): 63 s on 16 vCPUs (AMD EPYC)."]}}